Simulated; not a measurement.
{"formula": "As2Se5", "space_group": "Fdd2", "property": "Bader charges", "method": {"name": "r²SCAN+rVV10, with Bader's analysis of the density", "program": "our DFT code", "known_error": "In our tests on over 100 crystals, our DFT code's and VASP's mean charges of an element differed by 0.01 e in the median, and by about 0.3 e at most, in perchlorates, where our DFT code's match a calculation with all the electrons."}, "notes": ["Sites are numbered by element in the order of the structure's list, and are given only where an element's atoms differ by 0.05 e or more.", "A Bader charge is not an oxidation state: in a salt it's usually smaller, and in an alloy it also counts how the atoms share the space.", "Our own script averages the atoms' charges, and gives any maximum of the density on a bond between two like atoms of a non-metal or metalloid to those atoms.", "The remaining notes are on the crystal's structure and ground state.", "The gap in r²SCAN+rVV10 is typically 20 to 30% too narrow, by our tests."], "caution": "The crystal's structure or ground state is in some doubt; see the notes after the results.", "structure": {"cell": {"a": 11.791, "b": 21.686, "c": 6.703}, "sites": [["As", "16b", 0.1293, 0.1135, 0], ["Se", "8a", 0, 0, 0.2806], ["Se", "16b", 0.0682, 0.1075, 0.6579], ["Se", "16b", 0.0903, 0.2555, 0.3228]], "relaxed_in": "r²SCAN+rVV10", "starting_structure": "a calculated one from the Open Quantum Materials Database"}, "values": {"mean_charges_e": {"As": 0.54, "Se": -0.21}, "charges_of_unlike_sites_e": {"Se1": 0.02, "Se2": -0.35, "Se3": -0.2}, "mean_basin_volumes_Å3": {"As": 24.7, "Se": 33.0}}, "ground_state": {"method": "r²SCAN+rVV10", "program": "our DFT code", "energy_above_hull_meV_per_atom": 56, "magnetic_order": "none"}, "notes_on_the_results": {"notes": ["The remaining notes are on the crystal's structure and ground state.", "Another structure of this formula, one built by analogy with a form of P₂Se₅, in space group P2_1/c, made of separate As₂Se₅ molecules, lies 9 meV per atom below the crystal."]}, "run_times": {"this_property": ["Our DFT code, r²SCAN+rVV10 single point with Bader charges (14 atoms, 96 k-points): 56 s on 4 vCPUs (AMD EPYC)."]}}